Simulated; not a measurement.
{"formula": "Bi2CuF11", "space_group": "P-1", "property": "orbital make-up of the electronic states", "method": {"name": "r²SCAN+U (U = 3 eV on Cu), with Löwdin's projections of the states", "program": "our DFT code", "known_error": "In our tests on eleven compounds of Cr to Ni, VASP's U, which acts on other orbitals than our DFT code's, gave the d states 1 to 9 points more of the valence edge, in one made the lowest empty state another band's, and moved the d states' centre up by up to 0.4 eV and the anion's p down by up to 0.6 in the five where those were compared, while another choice of orbitals often changes a share by 10 to 60% of itself."}, "notes": ["Our DFT code projects the states on free atoms' orbitals, made orthogonal by Löwdin's method, and our own script averages over energy, so counts and shares are approximate.", "A shell's centre is the mean energy of the middle 80% of its filled states, over all its element's atoms, and its marks are the means around their 10% and 90% points. Its count includes its share of the bonds, so a formally empty shell has one too.", "What a shell has below the lowest energy that is counted, as in the 2s bands of N, O and F, is left out, so its count can be short.", "Energies are from the valence-band top, and states are counted down to −12 eV, or −17 for Bi 6s. A shell may have gaps between its marks, so its centre is a mean and needn't be a level. Weight in a distant band can pull a mark far out, and the centre too.", "The U lowers the filled states of the shell that it acts on and raises the empty ones, so these figures depend on its size.", "The shares of the highest filled and the lowest empty state are means over any states that are degenerate with them. Those within 0.3 eV can differ, since a flatter band nearby can outweigh that state.", "The rest of the states lies in shells that aren't named, such as most elements' outer s, or in no orbital, as between the atoms. Most metals' empty p shells aren't projected on, so their neighbours' counts and shares take in part of that weight.", "These states are calculated without spin–orbit coupling, which would split Bi 6p.", "The remaining notes are on the crystal's structure and ground state.", "In our tests on five chlorides and bromides, the gap in r²SCAN with a U was up to 1.5 eV too narrow. We have tested no fluoride, whose gap may be several eV too narrow.", "r²SCAN+U can choose the wrong magnetic order, or give one to a crystal that really has none.", "Where Cu is beyond divalent, the gap and the moments can be false: r²SCAN with a U gave both to LaCuO₃, whose films are paramagnetic metals (Wang et al., arXiv:2504.07369, 2025).", "With a U, an order of the d orbitals can distort a crystal far more than it really does."], "caution": "The crystal's structure or ground state is in some doubt; see the notes after the results.", "structure": {"cell": {"a": 7.72, "b": 7.992, "c": 8.294, "alpha": 105.88, "beta": 105.95, "gamma": 114.71}, "sites": [["Bi", "2i", 0.0952, 0.3807, 0.6927], ["Bi", "2i", 0.3111, 0.0998, 0.2012], ["Cu", "2i", 0.4177, 0.6644, 0.2513], ["F", "1a", 0, 0, 0], ["F", "1g", 0, 0.5, 0.5], ["F", "2i", 0.0244, 0.8602, 0.5558], ["F", "2i", 0.0725, 0.8692, 0.2283], ["F", "2i", 0.1908, 0.6294, 0.3104], ["F", "2i", 0.2311, 0.5649, 0.9913], ["F", "2i", 0.2932, 0.9583, 0.9552], ["F", "2i", 0.2952, 0.352, 0.2196], ["F", "2i", 0.3522, 0.3247, 0.7958], ["F", "2i", 0.3811, 0.6732, 0.7395], ["F", "2i", 0.399, 0.246, 0.4852], ["F", "2i", 0.4722, 0.97, 0.293]], "relaxed_in": "r²SCAN+U (U = 3 eV on Cu)", "starting_structure": "a calculated one from the Alexandria database"}, "values": {"filled_shells": {"Bi 6s": {"electrons_per_atom": 1.2, "centre_eV": -8.69, "lower_mark_eV": -10.2, "upper_mark_eV": -1.3}, "Bi 6p": {"electrons_per_atom": 0.8, "centre_eV": -4.96, "lower_mark_eV": -6.2, "upper_mark_eV": -2.7}, "Cu 3d": {"electrons_per_atom": 9.0, "centre_eV": -3.27, "lower_mark_eV": -5.5, "upper_mark_eV": -1.3}, "F 2p": {"electrons_per_atom": 5.6, "centre_eV": -3.01, "lower_mark_eV": -5.4, "upper_mark_eV": -1.7}}, "shares_within_0.3_eV_of_the_valence_band_top_percent": {"F 2p": 59, "Bi 6s": 27, "Cu 3d": 9, "Bi 6p": 2, "the rest": 4}, "shares_within_0.3_eV_of_the_conduction_band_bottom_percent": {"F 2p": 58, "Bi 6s": 30, "Cu 3d": 4, "Bi 6p": 2, "the rest": 6}, "shares_of_the_highest_filled_state_percent": {"F 2p": 61, "Bi 6s": 29, "Cu 3d": 6, "Bi 6p": 1, "the rest": 3}, "shares_of_the_lowest_empty_state_percent": {"F 2p": 54, "Bi 6s": 29, "Cu 3d": 9, "Bi 6p": 2, "the rest": 7}}, "ground_state": {"method": "r²SCAN+U", "program": "our DFT code", "energy_above_hull_meV_per_atom": 66, "magnetic_order": "antiferromagnetic"}, "notes_on_the_results": {"notes": ["The remaining notes are on the crystal's structure and ground state.", "The crystal's relaxation began in space group Ibam with 28 atoms in the primitive cell, and didn't keep that symmetry.", "The electrons with a U may settle in several states, and this is the lowest that a search found in this cell.", "The ground state's band edges weren't searched for again with spin–orbit coupling, so its gap with that may be too wide."]}, "run_times": {"this_property": ["Our DFT code, r²SCAN+U single point with density of states (56 atoms, 48 k-points, 280-point k-mesh for the density of states, spin-polarised): 7.7 min on 16 vCPUs (AMD EPYC)."]}}